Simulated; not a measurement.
{"formula": "BaGeSe2", "space_group": "Pmc2_1", "property": "refractive index and optical absorption", "method": {"name": "r²SCAN+rVV10 by independent particles, moved to HSE06's gap, without excitons, local fields, phonons or spin–orbit coupling", "program": "dft", "known_error": "In our tests on 54 crystals with direct gaps over 1.2 eV, it missed the refractive index measured below the gap by 3% on average, while Abbe numbers were about a quarter too high, and absorption near the edge was often only half the measured."}, "notes": ["The onsets share the error of HSE06's gap. In our tests on 150 semiconductors to which it gave 1 to 4 eV, HSE06 missed the measured gap by 0.3 eV on average, and was up to about 1 eV too narrow in ionic ones.", "Coordinates of k are in the reciprocal axes of the conventional cell."], "caution": "Some of these results are doubtful; see the notes after them.", "values": {"refractive_index_at_long_wavelengths": 2.9, "electronic_permittivity": 8.4, "refractive_index_at_589_nm": 3.06, "refractive_index_at_589_nm_by_polarisation": {"along a": 3.56, "along b": 2.74, "along c": 2.93}, "birefringence_at_long_wavelengths": 0.489, "birefringence_at_589_nm": 0.822, "abbe_number": null, "onset_of_direct_absorption_at_1_per_μm_eV": 1.41, "onset_above_band_gap_eV": 0.09, "onset_of_direct_absorption_at_10_per_μm_eV": 1.85, "direct_absorption_at_589_nm_per_μm": 16, "efficiency_of_an_ideal_solar_cell_0.5_μm_thick_by_direct_absorption_percent": 30.6}, "structure": {"cell": {"a": 4.284, "b": 4.554, "c": 11.793}, "sites": [["Ba", "2a", 0, 0.2101, 0], ["Ge", "2b", 0.5, 0.3822, 0.2296], ["Se", "2a", 0, 0.277, 0.716], ["Se", "2b", 0.5, 0.2936, 0.43]], "relaxed_in": "r²SCAN+rVV10", "starting_structure": "a calculated one from the Open Quantum Materials Database"}, "ground_state": {"method": "r²SCAN+rVV10", "program": "dft", "energy_above_hull_meV_per_atom": 82, "magnetic_order": "none"}, "notes_on_the_results": {"notes": ["Every transition is moved up by 0.28 eV, which makes the least direct gap 1.37 eV, as in HSE06. The band gap in HSE06 is 1.32 eV, and without phonons nothing is absorbed between the two.", "The transition across r²SCAN+rVV10's least direct gap, at a point near k = (0.04, 0.5, 0), is weak: its Kane energy 2|p|²/m is 0.78 eV, as a mean over polarisations (1.7 along a, 0.00 along b and 0.67 along c). The first transition at that point whose mean Kane energy is 1 eV or more lies 1.09 eV higher.", "The polarisations' onsets lie close together: their spread, from where one reaches 1 per μm to where all do, is 0.06 eV.", "Up to 8 eV, the mean ε₂, smoothed by 0.1 eV, has peaks of 4.9 at 2.0 eV and 9.3 at 5.6 eV.", "Light of 589 nm lies above the direct gap, so the index there is the real part of a complex one, which we haven't tested and which can change fast with the wavelength. The mean index doesn't rise from 656 nm to 486, where it is 3.54 and 3.07, so it has no Abbe number.", "Sunlight (AM1.5G) offers 35.5 mA/cm² above the band gap of 1.32 eV, of which a film 500 nm thick on a mirror, with no reflection at its front, absorbs 32.6 by direct transitions. With only the radiative loss of a perfect absorber with that gap, a film's efficiency would be 30.6%.", "Spin–orbit coupling, which is left out, narrows the band gap by 0.07 eV, and may move the onsets by as much.", "The remaining notes are on the crystal's structure and ground state.", "At its size, the gap in r²SCAN+rVV10 is typically 20 to 40% too narrow, by our tests, and can be under half the real one."]}, "run_times": {"this_property": ["HSE06 single point with band energies (8 atoms, 72 k-points, bands at 5 k-points): 21 s on 16 vCPUs (AMD EPYC).", "r²SCAN+rVV10 single point with independent-particle optics (8 atoms, 72 k-points, 108 bands, k·p interpolation between the k-points): 44 s on 4 vCPUs (AMD EPYC).", "r²SCAN+rVV10 single point with independent-particle optics (8 atoms, 72 k-points, 1 k-point for the optics, 24 empty bands): 32 s on 4 vCPUs (AMD EPYC).", "Together these used 11 vCPU-minutes."]}}